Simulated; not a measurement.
{"formula": "Li4FeCr3O8", "space_group": "C2/m", "property": "Bader charges", "method": {"name": "r²SCAN+U (U = 2.5 eV on Fe and 1 eV on Cr), with Bader's analysis of the density", "program": "our DFT code", "known_error": "In our tests on over 100 crystals, our DFT code's and VASP's mean charges of an element differed by 0.01 e in the median, and by about 0.3 e at most, in perchlorates, where our DFT code's match a calculation with all the electrons."}, "notes": ["A Bader charge is not an oxidation state: in a salt it's usually smaller, and in an alloy it also counts how the atoms share the space.", "Our own script averages the atoms' charges, and gives any maximum of the density on a bond between two like atoms of a non-metal or metalloid to those atoms.", "The remaining notes are on the crystal's structure and ground state.", "In our tests on oxides, the gap in r²SCAN with a U missed measured ones by 0.5 eV on average, and was about as often too wide as too narrow.", "r²SCAN+U can choose the wrong magnetic order, or give one to a crystal that really has none."], "caution": "The crystal's structure or ground state is in some doubt; see the notes after the results.", "structure": {"cell": {"a": 10.169, "b": 5.833, "c": 5.048, "beta": 109.33}, "sites": [["Li", "4e", 0.25, 0.25, 0], ["Li", "4i", 0.2503, 0, 0.5032], ["Fe", "2a", 0, 0, 0], ["Cr", "2b", 0, 0.5, 0], ["Cr", "4h", 0, 0.252, 0.5], ["O", "4i", 0.1134, 0, 0.7359], ["O", "4i", 0.3865, 0, 0.2558], ["O", "8j", 0.114, 0.2537, 0.2447]], "relaxed_in": "r²SCAN+U (U = 2.5 eV on Fe and 1 eV on Cr)", "starting_structure": "a calculated one from the Materials Project"}, "values": {"mean_charges_e": {"Li": 0.9, "Fe": 1.86, "Cr": 1.82, "O": -1.37}, "mean_basin_volumes_Å3": {"Li": 2.9, "Fe": 7.4, "Cr": 7.5, "O": 12.5}}, "ground_state": {"method": "r²SCAN+U", "program": "our DFT code", "energy_above_hull_meV_per_atom": 7, "magnetic_order": "antiferromagnetic"}, "notes_on_the_results": {"notes": ["The remaining notes are on the crystal's structure and ground state.", "A non-collinear magnetic order, of which none was calculated, is likely to be lower.", "In its magnetic order, a distortion shifts atoms by up to 0.02 Å, which is averaged out in the structure that is given."]}, "run_times": {"this_property": ["Our DFT code, r²SCAN+U single point with Bader charges (32 atoms, 192 k-points, spin-polarised): 4.2 min on 16 vCPUs (Intel Xeon)."]}}